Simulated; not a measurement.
{"formula": "Zr4Nb2C3P3", "space_group": "C2/c", "property": "orbital make-up of the electronic states", "method": {"name": "r²SCAN, with Löwdin's projections of the states", "program": "our DFT code", "known_error": "In our tests on 61 crystals, our DFT code and VASP agreed within 0.05 eV on a centre and 1 point on a share nine times in ten, but another choice of orbitals often changes a share by 10 to 60% of itself, and typically moves a centre by 0.1 eV, or by 0.3 for an early metal's d and 0.7 for a metal's p."}, "notes": ["Our DFT code projects the states on free atoms' orbitals, made orthogonal by Löwdin's method, and our own script averages over energy, so counts and shares are approximate.", "A shell's centre is the mean energy of the middle 80% of its filled states, over all its element's atoms, and its marks are the means around their 10% and 90% points. Its count includes its share of the bonds, so a formally empty shell has one too.", "Energies are from the Fermi level, and states are counted down to −17 eV. A shell may have gaps between its marks, so its centre is a mean and needn't be a level. Weight in a distant band can pull a mark far out, and the centre too.", "Densities of states are of both spins, and are converged to about 5%, except beside narrow peaks and in dips. Those at the Fermi level are averaged over about 0.1 eV, so beside a steep edge they take in its tail.", "The rest of the states lies in shells that aren't named, such as most elements' outer s, or in no orbital, as between the atoms. Most metals' empty p shells aren't projected on, so their neighbours' counts and shares take in part of that weight."], "values": {"filled_shells": {"Zr 4d": {"electrons_per_atom": 2.9, "centre_eV": null, "lower_mark_eV": null, "upper_mark_eV": -0.6}, "Nb 4d": {"electrons_per_atom": 4.0, "centre_eV": null, "lower_mark_eV": null, "upper_mark_eV": -0.5}, "C 2p": {"electrons_per_atom": 3.3, "centre_eV": -3.38, "lower_mark_eV": -4.9, "upper_mark_eV": -2.1}, "P 3p": {"electrons_per_atom": 3.7, "centre_eV": -3.21, "lower_mark_eV": -5.2, "upper_mark_eV": -1.1}}, "states_at_the_fermi_level_per_eV_per_atom": 0.28, "mean_states_per_eV_per_atom_in_ranges_from_the_fermi_level": {"−1.5 to 0 eV": 0.38, "−0.3 to 0 eV": 0.37, "0 to 0.3 eV": 0.2, "0 to 1.5 eV": 0.28}, "shares_at_the_fermi_level_percent": {"Zr 4d": 46, "Nb 4d": 30, "P 3p": 11, "C 2p": 7, "the rest": 5}, "states_at_the_fermi_level_per_eV_per_atom_of_its_element": {"Zr 4d": 0.39, "Nb 4d": 0.51, "C 2p": 0.081, "P 3p": 0.13}}, "structure": {"cell": {"a": 10.185, "b": 5.886, "c": 12.477, "beta": 105.79}, "sites": [["Zr", "8f", 0.1187, 0.0814, 0.1054], ["Zr", "8f", 0.2139, 0.0841, 0.3946], ["Nb", "8f", 0.0515, 0.416, 0.9019], ["C", "4c", 0.25, 0.25, 0], ["C", "8f", 0.0819, 0.2546, 0.5], ["P", "4e", 0, 0.9023, 0.25], ["P", "8f", 0.1594, 0.4238, 0.2497]], "relaxed_in": "r²SCAN", "starting_structure": "a calculated one from the Open Quantum Materials Database"}, "ground_state": {"method": "r²SCAN", "program": "our DFT code", "energy_above_hull_meV_per_atom": 34, "magnetic_order": "none"}, "notes_on_the_results": {"notes": ["Part of Zr 4d lies far down, among the s bands, which pull its lower mark down to −8.8 eV, and can pull its centre too, which comes out at −3.18 eV, so neither is given as a value.", "Part of Nb 4d lies far down, among the s bands, which pull its lower mark down to −8.1 eV, and can pull its centre too, which comes out at −3.13 eV, so neither is given as a value.", "Within 1.5 eV of the Fermi level the density of states, per eV and atom and averaged over about 0.1 eV, is highest (0.54) at −0.50 eV. Within 1.5 eV of the Fermi level it is lowest (0.14) at +0.35 eV."]}, "run_times": {"this_property": ["Our DFT code, r²SCAN single point with density of states (24 atoms, 147 k-points, 1,014-point k-mesh for the density of states): 2.6 min on 16 vCPUs (Intel Xeon)."]}}